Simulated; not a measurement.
{"material": "amorphous P₀.₉Si₀.₁O₂.₄₅ on Si", "family": "amorphous insulators on silicon, germanium and other cubic channels", "design": {"channel": "Si", "host": "P", "guest": "Si", "share": 0.1, "nitrogen": 0}, "what": "one cell of amorphous P₀.₉Si₀.₁O₂.₄₅", "formula": "O76P28Si3", "method": "Quenched from the melt with the learned potential PET-MAD, which also gave the vibrations, and relaxed with its cell in r²SCAN (our DFT code). The gap with vibrations is from one snapshot, so its difference from the gap at rest is noisy. A gap is at Γ. It passes over one filled level for every 20 anions, and up to as many empty ones that are spread over fewer than ten atoms. The optical permittivity is from r²SCAN in VASP.", "check_against_measurements": {"summary": "This method failed its check, against internal photoemission from one group on 12 channels and photoemission from seven groups on silicon. Between channels, a change in the insulator's conduction edge over the channel's valence edge was 0.68 eV off (root mean square), where 0.5 was allowed and predicting no change gives 0.70. A change of insulator was 0.69 eV off for electrons, against 0.64, and 0.87 for holes, against 0.92. Without silica, both were about twice as far off as predicting no change. Against internal photoemission, the conduction edges of insulators other than silica lay 0.5 eV too low on silicon, on average, and 0.5 eV too high on germanium. Barriers for holes were 0.7 eV too high on average, and Al₂O₃'s and HfO₂'s on silicon 0.9 to 2.3 eV too high. Nine of the alloy channels weren't compared, SiGe among them. The channel's gap, which the barrier for electrons subtracts, is unchecked, as are the density, the permittivity and the bonds.", "properties": {}}, "caveats": ["By our own rule, a cell is partly crystallised if its cations' strongest Bragg peak is over half a perfect crystal's. Glassy ones have 0.15 to 0.4 of it, and some lie between.", "The hybrid's gaps of these glasses can miss those of real films by about 2 eV either way. Silica's is 9.9 eV against a measured 8.9 (Afanas'ev and Stesmans, 2000)."], "quench_ps": 13.8, "partly_crystallised": false, "density_g_cm3": 1.883, "optical_permittivity_zz": 1.959, "gap_ev": {"r2scan": 5.338, "hse06": 6.469, "dielectric_dependent_pbe0": 10.051, "dielectric_dependent_pbe0_with_vibrations": 9.22}, "cations": {"P": {"anions_around": 4.0, "median_bond_angstrom": 1.576}, "Si": {"anions_around": 4.333, "median_bond_angstrom": 1.632}}, "largest_force_left_ev_angstrom": 0.04, "structure_from_learned_potential": {"lattice_angstrom": [[13.243, 0.0, 0.0], [0.0, 13.243, 0.0], [0.0, 0.0, 13.243]], "sites_fractional": [["O", 0.1486, 0.8274, 0.4871], ["O", 0.4484, 0.5826, 0.0392], ["O", 0.796, 0.0106, 0.1289], ["O", 0.6545, 0.5582, 0.5144], ["O", 0.3845, 0.4736, 0.3219], ["O", 0.8294, 0.6425, 0.3861], ["P", 0.5601, 0.5756, 0.9928], ["P", 0.9862, 0.3113, 0.5851], ["P", 0.3111, 0.6295, 0.8083], ["P", 0.2828, 0.4629, 0.5762], ["P", 0.1886, 0.8234, 0.598], ["P", 0.8522, 0.096, 0.0915], ["P", 0.7005, 0.4201, 0.0611], ["O", 0.2029, 0.5626, 0.5814], ["O", 0.852, 0.5176, 0.6712], ["O", 0.7668, 0.6458, 0.2093], ["P", 0.6039, 0.5772, 0.4107], ["O", 0.0376, 0.5689, 0.6819], ["O", 0.9989, 0.1111, 0.3696], ["P", 0.943, 0.5276, 0.6135], ["O", 0.9982, 0.0516, 0.6399], ["O", 0.7757, 0.812, 0.3073], ["O", 0.265, 0.7815, 0.041], ["P", 0.9575, 0.2683, 0.1736], ["O", 0.6504, 0.6728, 0.355], ["O", 0.2932, 0.7379, 0.8562], ["O", 0.9597, 0.8892, 0.7393], ["O", 0.1588, 0.8694, 0.8919], ["O", 0.9331, 0.8542, 0.0224], ["O", 0.3193, 0.556, 0.9003], ["O", 0.0366, 0.0225, 0.2092], ["P", 0.0658, 0.0885, 0.1116], ["O", 0.1445, 0.6849, 0.9691], ["P", 0.8668, 0.8125, 0.7499], ["O", 0.7307, 0.2188, 0.8442], ["O", 0.9417, 0.3542, 0.1087], ["O", 0.9641, 0.0758, 0.0499], ["O", 0.9668, 0.2915, 0.2894], ["P", 0.1884, 0.2794, 0.5098], ["O", 0.6438, 0.3579, 0.5222], ["O", 0.3407, 0.4191, 0.0314], ["O", 0.7549, 0.0371, 0.8645], ["O", 0.0989, 0.2783, 0.5955], ["P", 0.7068, 0.9279, 0.8537], ["O", 0.127, 0.9084, 0.656], ["O", 0.3067, 0.6419, 0.3955], ["O", 0.9986, 0.5566, 0.3429], ["O", 0.773, 0.8855, 0.7617], ["P", 0.21, 0.7821, 0.9316], ["O", 0.7514, 0.8674, 0.9483], ["O", 0.696, 0.3695, 0.1575], ["P", 0.9464, 0.6279, 0.4064], ["O", 0.1354, 0.6964, 0.1692], ["O", 0.6161, 0.124, 0.9723], ["Si", 0.7431, 0.6312, 0.0906], ["O", 0.2697, 0.591, 0.0816], ["O", 0.0226, 0.9266, 0.3622], ["O", 0.6215, 0.6428, 0.0711], ["O", 0.9936, 0.4287, 0.5661], ["O", 0.1593, 0.0636, 0.0628], ["O", 0.9505, 0.6063, 0.5251], ["P", 0.8512, 0.8044, 0.9706], ["O", 0.195, 0.6026, 0.7713], ["O", 0.86, 0.7398, 0.669], ["O", 0.6395, 0.4778, 0.3615], ["O", 0.0284, 0.3901, 0.7844], ["O", 0.6531, 0.3935, 0.8035], ["P", 0.375, 0.5554, 0.3949], ["P", 0.7343, 0.3399, 0.852], ["P", 0.0112, 0.9435, 0.645], ["Si", 0.0315, 0.843, 0.4493], ["O", 0.8712, 0.1832, 0.1728], ["O", 0.8439, 0.3671, 0.8197], ["P", 0.3457, 0.5259, 0.0146], ["O", 0.5938, 0.4637, 0.0204], ["O", 0.9219, 0.2784, 0.6717], ["P", 0.1974, 0.6858, 0.0807], ["O", 0.2971, 0.4209, 0.6759], ["P", 0.1441, 0.6116, 0.6671], ["O", 0.8812, 0.7654, 0.8588], ["O", 0.8089, 0.707, 0.0211], ["O", 0.7705, 0.5175, 0.055], ["P", 0.0715, 0.0273, 0.3236], ["O", 0.1263, 0.7238, 0.6411], ["O", 0.5663, 0.607, 0.8884], ["P", 0.9521, 0.3116, 0.8004], ["O", 0.946, 0.2649, 0.4863], ["O", 0.3699, 0.5031, 0.5133], ["O", 0.5994, 0.9199, 0.8406], ["O", 0.4931, 0.6045, 0.4145], ["O", 0.1264, 0.2651, 0.4097], ["O", 0.74, 0.3524, 0.9729], ["O", 0.2951, 0.8188, 0.6179], ["Si", 0.0106, 0.2318, 0.386], ["O", 0.8102, 0.4476, 0.461], ["O", 0.8071, 0.1554, 0.999], ["O", 0.1777, 0.0434, 0.3436], ["P", 0.7139, 0.1341, 0.9257], ["P", 0.7584, 0.7045, 0.3119], ["P", 0.7004, 0.4392, 0.4758], ["O", 0.9727, 0.8816, 0.5507], ["O", 0.3833, 0.625, 0.7276], ["O", 0.2696, 0.2113, 0.5329], ["O", 0.9579, 0.2158, 0.8537], ["O", 0.2147, 0.3966, 0.501], ["O", 0.9865, 0.7395, 0.406], ["O", 0.0578, 0.2026, 0.1528]]}, "structure_after_r2scan": {"lattice_angstrom": [[12.127, -0.724, 0.606], [-0.724, 12.694, -0.064], [0.606, -0.064, 12.49]], "sites_fractional": [["O", 0.1834, 0.8613, 0.4607], ["O", 0.4426, 0.6005, 0.0552], ["O", 0.7594, 0.9881, 0.1943], ["O", 0.6545, 0.5632, 0.5342], ["O", 0.4248, 0.5875, 0.2888], ["O", 0.9045, 0.6044, 0.3376], ["P", 0.5651, 0.5747, 0.0248], ["P", 0.982, 0.2905, 0.5848], ["P", 0.3395, 0.6641, 0.8082], ["P", 0.3222, 0.4749, 0.5674], ["P", 0.2084, 0.8507, 0.5771], ["P", 0.8079, 0.0789, 0.1306], ["P", 0.6752, 0.4071, 0.1007], ["O", 0.2173, 0.5499, 0.5704], ["O", 0.8339, 0.5143, 0.6881], ["O", 0.8098, 0.6969, 0.2075], ["P", 0.6432, 0.6202, 0.4291], ["O", 0.0436, 0.5661, 0.6888], ["O", 0.0259, 0.0835, 0.3409], ["P", 0.9385, 0.5173, 0.6243], ["O", 0.0247, 0.0693, 0.5759], ["O", 0.9283, 0.805, 0.3347], ["O", 0.2054, 0.8257, 0.0389], ["P", 0.9662, 0.2646, 0.1644], ["O", 0.7464, 0.7094, 0.4017], ["O", 0.3098, 0.7684, 0.8698], ["O", 0.9173, 0.9261, 0.6941], ["O", 0.1401, 0.8605, 0.8411], ["O", 0.9636, 0.8483, 0.0078], ["O", 0.327, 0.579, 0.9], ["O", 0.0424, 0.0104, 0.1556], ["P", 0.036, 0.079, 0.0505], ["O", 0.1218, 0.684, 0.9554], ["P", 0.8372, 0.822, 0.7286], ["O", 0.6303, 0.1859, 0.9141], ["O", 0.9402, 0.3607, 0.1178], ["O", 0.9057, 0.0575, 0.0415], ["O", 0.0204, 0.2782, 0.2732], ["P", 0.2146, 0.2625, 0.5223], ["O", 0.5689, 0.369, 0.489], ["O", 0.2801, 0.4485, 0.0537], ["O", 0.6897, 0.0094, 0.909], ["O", 0.1047, 0.2812, 0.6041], ["P", 0.671, 0.8852, 0.8985], ["O", 0.1167, 0.9144, 0.6419], ["O", 0.3385, 0.7077, 0.4406], ["O", 0.0716, 0.5057, 0.3672], ["O", 0.7304, 0.8706, 0.7804], ["P", 0.1895, 0.7985, 0.9143], ["O", 0.7604, 0.8503, 0.9729], ["O", 0.6585, 0.334, 0.1894], ["P", 0.0129, 0.5944, 0.4008], ["O", 0.0689, 0.6925, 0.1665], ["O", 0.5275, 0.0469, 0.0476], ["Si", 0.7621, 0.6318, 0.1053], ["O", 0.2581, 0.6462, 0.0851], ["O", 0.1063, 0.9148, 0.2997], ["O", 0.6323, 0.6508, 0.1043], ["O", 0.9805, 0.4124, 0.5729], ["O", 0.1086, 0.0591, 0.9567], ["O", 0.9576, 0.5922, 0.5226], ["P", 0.8713, 0.7951, 0.9563], ["O", 0.2203, 0.6291, 0.7579], ["O", 0.8213, 0.745, 0.6442], ["O", 0.6556, 0.5249, 0.3532], ["O", 0.9678, 0.379, 0.7999], ["O", 0.5628, 0.3551, 0.8579], ["P", 0.4127, 0.6326, 0.3964], ["P", 0.6589, 0.3092, 0.8856], ["P", 0.0124, 0.9568, 0.5987], ["Si", 0.0601, 0.8353, 0.4003], ["O", 0.8622, 0.1759, 0.1964], ["O", 0.7608, 0.3137, 0.7997], ["P", 0.3228, 0.5558, 0.026], ["O", 0.5666, 0.4614, 0.0785], ["O", 0.8976, 0.2402, 0.6705], ["P", 0.1534, 0.7064, 0.0767], ["O", 0.3448, 0.4518, 0.6752], ["P", 0.1622, 0.6203, 0.6543], ["O", 0.8895, 0.7798, 0.8297], ["O", 0.8349, 0.6793, 0.9976], ["O", 0.767, 0.5061, 0.1099], ["P", 0.1115, 0.0291, 0.2571], ["O", 0.147, 0.7274, 0.6089], ["O", 0.6093, 0.5863, 0.9133], ["P", 0.8878, 0.2833, 0.8047], ["O", 0.9575, 0.2412, 0.4754], ["O", 0.4087, 0.5343, 0.4864], ["O", 0.5604, 0.8311, 0.9199], ["O", 0.5452, 0.6828, 0.424], ["O", 0.1653, 0.2406, 0.4123], ["O", 0.7159, 0.3587, 0.9884], ["O", 0.3167, 0.8691, 0.6154], ["Si", 0.0434, 0.2078, 0.3733], ["O", 0.7871, 0.4236, 0.4628], ["O", 0.7286, 0.1333, 0.0618], ["O", 0.2186, 0.0917, 0.2371], ["P", 0.631, 0.0906, 0.9907], ["P", 0.8518, 0.7076, 0.319], ["P", 0.6699, 0.4409, 0.4674], ["O", 0.9818, 0.8819, 0.5033], ["O", 0.4356, 0.6742, 0.7313], ["O", 0.2811, 0.1888, 0.5628], ["O", 0.8844, 0.1892, 0.871], ["O", 0.2691, 0.3807, 0.4989], ["O", 0.0758, 0.707, 0.395], ["O", 0.0496, 0.199, 0.0924]]}, "run_times": ["r²SCAN and HSE06 on the channel's crystal in our DFT code (8 atoms): 26 s on 16 vCPUs (Intel Xeon).", "melt, quench and vibrations of the glass with PET-MAD, 6 runs (107 atoms): 1,215 to 2,774 s each on 4 vCPUs (AMD EPYC, Intel Xeon).", "r²SCAN relaxation of the glass in our DFT code, 6 runs (107 atoms): 667 to 1,378 s each on 16 vCPUs (AMD EPYC, Intel Xeon).", "levels of the glass in our DFT code, once with HSE06 and twice with dielectric-dependent PBE0, 6 runs (107 atoms): 243 to 469 s each on 16 vCPUs (AMD EPYC, Intel Xeon).", "melt and quench of the insulator on the channel with PET-MAD, 10 runs (228 atoms): 528 to 1,552 s each on 16 vCPUs (AMD EPYC, Intel Xeon).", "r²SCAN relaxation of the stack in our DFT code, 10 runs (228 atoms): 185 to 656 s each on 16 vCPUs (AMD EPYC, Intel Xeon)."]}